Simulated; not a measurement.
{"formula": "YScIr2", "space_group": "Fm-3m", "property": "orbital make-up of the electronic states", "method": {"name": "r²SCAN, with Löwdin's projections of the states", "program": "our DFT code", "known_error": "In our tests on 61 crystals, our DFT code and VASP agreed within 0.05 eV on a centre and 1 point on a share nine times in ten, but another choice of orbitals often changes a share by 10 to 60% of itself, and typically moves a centre by 0.1 eV, or by 0.3 for an early metal's d and 0.7 for a metal's p."}, "notes": ["Our DFT code projects the states on free atoms' orbitals, made orthogonal by Löwdin's method, and our own script averages over energy, so counts and shares are approximate.", "A shell's centre is the mean energy of the middle 80% of its filled states, over all its element's atoms, and its marks are the means around their 10% and 90% points. Its count includes its share of the bonds, so a formally empty shell has one too.", "Energies are from the Fermi level, and states are counted down to −12 eV, or −17 for Y 4d and Sc 3d. A shell may have gaps between its marks, so its centre is a mean and needn't be a level. Weight in a distant band can pull a mark far out, and the centre too.", "Densities of states are of both spins, and are converged to about 5%, except beside narrow peaks and in dips. Those at the Fermi level are averaged over about 0.1 eV, so beside a steep edge they take in its tail.", "The rest of the states lies in shells that aren't named, such as most elements' outer s, or in no orbital, as between the atoms. Most metals' empty p shells aren't projected on, so their neighbours' counts and shares take in part of that weight.", "The d shells of Y and Sc are wide enough to take in part of the neighbours' states, so their weight in the filled states and at the Fermi level can be too high.", "These states are calculated without spin–orbit coupling, which would split Ir 5d."], "caution": "The crystal's structure or ground state is in some doubt; see the notes after the results.", "values": {"filled_shells": {"Y 4d": {"electrons_per_atom": 2.3, "centre_eV": -3.22, "lower_mark_eV": -4.9, "upper_mark_eV": -1.1}, "Sc 3d": {"electrons_per_atom": 1.7, "centre_eV": -2.82, "lower_mark_eV": -4.6, "upper_mark_eV": -1.0}, "Ir 5d": {"electrons_per_atom": 8.1, "centre_eV": -2.87, "lower_mark_eV": -4.2, "upper_mark_eV": -1.6}}, "states_at_the_fermi_level_per_eV_per_atom": 0.32, "mean_states_per_eV_per_atom_in_ranges_from_the_fermi_level": {"−1.5 to 0 eV": 0.36, "−0.3 to 0 eV": 0.21, "0 to 0.3 eV": 0.47, "0 to 1.5 eV": 0.64}, "shares_at_the_fermi_level_percent": {"Ir 5d": 66, "Sc 3d": 10, "Y 4d": 9, "the rest": 15}, "states_at_the_fermi_level_per_eV_per_atom_of_its_element": {"Y 4d": 0.12, "Sc 3d": 0.13, "Ir 5d": 0.43}}, "structure": {"cell": {"a": 6.638}, "sites": [["Y", "4a", 0, 0, 0], ["Sc", "4b", 0.5, 0.5, 0.5], ["Ir", "8c", 0.25, 0.25, 0.25]], "relaxed_in": "r²SCAN", "starting_structure": "a calculated one from the Alexandria database"}, "ground_state": {"method": "r²SCAN", "program": "our DFT code", "energy_above_hull_meV_per_atom": 61, "magnetic_order": "none"}, "notes_on_the_results": {"notes": ["Within 1.5 eV of the Fermi level the density of states, per eV and atom and averaged over about 0.1 eV, is highest (0.89) at the upper end of that range. Within 1.5 eV of the Fermi level it is lowest (0.19) at −0.25 eV.", "The remaining notes are on the crystal's structure and ground state.", "Another structure of this formula, one from Alexandria in space group P4/mmm, lies 33 meV per atom below the crystal."]}, "run_times": {"this_property": ["Our DFT code, r²SCAN single point with density of states, 2 runs (4 atoms, 17×17×17 k-mesh for the density of states, spin-polarised): 39 s (9×9×9 k-mesh) and 69 s (14×14×14 k-mesh) on 4 vCPUs (Intel Xeon)."]}}